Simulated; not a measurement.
{"formula": "MgRhSn", "space_group": "P-62m", "property": "optical response and colour of a metal", "method": {"name": "r²SCAN", "program": "dft", "known_error": "In our tests on 21 metals, its reflectance near 633 nm missed the measured one by 4 percentage points in the median, but by 19 to 28 in copper, TiN and AuAl₂, and in an earlier test by 38 in VN."}, "notes": ["The spectrum is that of independent particles, without local fields or spin–orbit coupling. The free electrons' damping isn't calculated, but taken as 0.1 eV. The transitions between bands are smeared by 0.1 eV, and their lifetimes, which would smooth peaks and dips, are left out.", "A reflectance is a flat surface's at normal incidence, and the colour is that of its mirror reflection in daylight. They and ε are means over polarisations. The film is free-standing and has that mean ε, and the sunlight is AM1.5G. The sphere is far smaller than the wavelength, and a value for a range is a mean over photon energy.", "The lowest plasmon is taken as the first energy at which ε₁ rises through zero with an ε₂ under 2, or under 5 if that zero is sharp. The strongest peak of energy loss can lie far higher. Over 8 eV ε₁ often grazes zero, so the plasmon can be many eV wide, and another zero could have counted. Its energy hasn't been tested against measurement."], "caution": "The crystal's structure or ground state is in some doubt; see the notes after the results.", "values": {"unscreened_plasma_energy_of_free_electrons_eV": 4.51, "least_unscreened_plasma_energy_over_polarisations_eV": 4.24, "polarisation_of_plasmon_and_onset": "none, as they are those of the mean ε", "lowest_plasmon_eV": 16.18, "interband_onset_eV": null, "reflectance_percent": {"450 nm": 37, "550 nm": 51, "633 nm": 60, "650 nm": 60}, "permittivity_at_633_nm": {"ε1": -6.2, "ε2": 15}, "interband_ε2": {"0.5 eV": 68, "0.75 eV": 51, "1 eV": 27, "1.25 eV": 22, "1.5 eV": 17, "2 eV": 14, "3 eV": 8.9, "5 eV": 7.6}, "plasmonic_quality_−ε1/ε2_at_633_nm": 0.42, "colour_CIELAB": {"L*": 77, "a*": 2, "b*": 15, "C*": 15}, "sunlight_absorbed_by_an_opaque_piece_percent": 40, "daylight_through_a_10_nm_film_percent": 36, "width_of_hyperbolic_range_eV": 0.0, "absorption_of_a_small_sphere_in_water_um2_per_um3": {"400 to 700 nm": 23, "700 to 1350 nm": 5.8}, "mean_interband_ε2_from_800_to_2500_nm": 35}, "structure": {"cell": {"a": 7.495, "c": 3.333}, "sites": [["Mg", "3f", 0.3849, 0, 0], ["Rh", "1a", 0, 0, 0], ["Rh", "2d", "1/3", "2/3", 0.5], ["Sn", "3g", 0.7152, 0, 0.5]], "relaxed_in": "r²SCAN", "starting_structure": "a calculated one from the Alexandria database"}, "ground_state": {"method": "r²SCAN", "program": "dft", "energy_above_hull_meV_per_atom": 46, "magnetic_order": "none"}, "notes_on_the_results": {"notes": ["The free electrons' plasma energy is 4.51 eV (4.6 across c and 4.2 along c). The mean ε₁ first rises through zero at 2.70 eV, but with an ε₂ of 8.2 that is too damped to count as a plasmon. The lowest zero that is sharp, or has little loss, is the plasmon at 16.18 eV.", "Up to 8 eV, the mean ε₂ of the transitions between bands has a local peak of 14 at 3.6 eV. It is already over 1 at 0.3 eV, the lowest energy that is looked at, so no onset is given. A clear window, in which it stays under 1 just above the plasmon, is looked for only where the plasmon lies under 5 eV.", "At 633 nm, depending on the polarisation, it reflects 61% across c and 58% along c, a contrast of 3 points.", "Between 0.5 and 5 eV, a small sphere of it in water absorbs with its most prominent peak at 2.65 eV, where its cross-section for each volume is 29 μm² per μm³ and ε is 0.23 + 7.5i for the polarisation that absorbs most. By 5 eV that cross-section has risen further, to 67. The sphere's plasmon needs ε₁ near −3.5 and a small ε₂.", "From 1.06 eV to 1.74 eV, ε₁ is negative for one polarisation and positive for another, and that is the widest of several such stretches. But to count as hyperbolic it has to be larger in size than ε₂ in both, and no such range is 0.05 eV wide. Within that stretch it comes nearest at 1.39 eV, where ε is −18 + 17i across c and 4.8 + 22i along c.", "The remaining notes are on the crystal's structure and ground state.", "Another structure of this formula, one from Alexandria in space group P4/nmm, lies 36 meV per atom below the crystal."]}, "run_times": {"this_property": ["r²SCAN single point with independent-particle optics (9 atoms, 468 k-points, 126 bands, k·p interpolation between the k-points): 46 s on 4 vCPUs (AMD EPYC)."]}}